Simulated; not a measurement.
{"formula": "LiLuTeS", "space_group": "P3m1", "property": "spin–orbit splittings at the band edges", "method": {"name": "r²SCAN with spin–orbit coupling", "program": "dft", "known_error": "In our tests on 11 semiconductors with no atom heavier than tellurium, r²SCAN's split-off energies were typically 5% under the measured ones (in Carrier and Wei, arXiv:cond-mat/0403409), while its gaps are usually too narrow, and its spin splittings have had only one test against measurement (Sakano et al., arXiv:1205.3005)."}, "notes": ["The bands, and so the gap, were made self-consistent with spin–orbit coupling, with no atom moved.", "Coordinates of k are in the reciprocal axes of the conventional cell.", "The remaining notes are on the crystal's structure and ground state.", "The gap in r²SCAN+rVV10 is typically 20 to 30% too narrow, by our tests.", "With spin–orbit coupling a gap in r²SCAN+rVV10 is usually too narrow, so it needn't be nearer the real one than the gap without."], "structure": {"cell": {"a": 4.114, "c": 6.872}, "sites": [["Li", "1a", 0, 0, 0], ["Lu", "1b", "1/3", "2/3", 0.4781], ["Te", "1c", "2/3", "1/3", 0.1997], ["S", "1a", 0, 0, 0.6548]], "relaxed_in": "r²SCAN+rVV10", "starting_structure": "a calculated one, made by putting other elements into a structure from the Materials Project or the Crystallography Open Database and relaxing it with the learned potential PET-OMat"}, "values": {"r²SCAN_gap_without_the_coupling_eV": 2.04, "r²SCAN_gap_with_the_coupling_eV": 1.76, "valence_top_at": "Γ", "conduction_bottom_at": "near k = (0, 0.42, 0.38)", "valence_spin_splitting_meV": 0, "valence_spin_splitting_coefficient_α_eV_Å": "under 0.05", "conduction_spin_splitting_meV": 25}, "ground_state": {"method": "r²SCAN+rVV10", "program": "dft", "energy_above_hull_meV_per_atom": 54, "magnetic_order": "none"}, "notes_on_the_results": {"notes": ["Without the coupling, neither edge is a threefold level that lies clear of the other bands, so no split-off energy is given.", "Spins at the valence edge: the band's two branches lie within 1 meV of each other. Near Γ they have no splitting that is linear in k, or one with a coefficient under 0.05 eV Å.", "Spins at the conduction edge: the band's two branches lie 25 meV apart. The edge lies 0.186 Å⁻¹ from L, where time reversal makes them meet, and 23 meV lower than the band there. The mean of the two branches is lower at the edge too, and without the coupling the edge already lies 0.16 Å⁻¹ from L. So it has been moved by something besides the splitting, and no linear coefficient describes it. Close to L the band's branches part by 2αk, with α of 0.12 eV Å along [0 1 0], 0.10 along [2 1 0], and next to nothing at right angles to both, which doesn't count as the edge's."]}, "run_times": {"this_property": ["r²SCAN single point, 2 runs (4 atoms): 5 s (144 k-points) and 17 s (450 k-points) on 4 vCPUs (Intel Xeon).", "r²SCAN single point with band energies, 2 runs (4 atoms, 144 k-points): 6 s (bands at 19 k-points) and 20 s (bands at 83 k-points) on 4 vCPUs (Intel Xeon).", "r²SCAN+SOC single point with band energies (4 atoms, 144 k-points, with a search for the band edges over many further k-points): 8 s on 16 vCPUs (Intel Xeon).", "Together these used 5.3 vCPU-minutes."]}}